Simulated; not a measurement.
{"formula": "Sc2Co4Ga3", "space_group": "C2/m", "property": "plasma frequency and Fermi velocity", "method": {"name": "r²SCAN", "program": "The DFT code and BoltzTraP2 26.3.1", "known_error": "In our tests on 28 metals, its plasma frequencies missed the measured ones by 13% in the median and were mostly too high, most of all in the magnets Fe and FeSn, at 1.7 and 2.6 times the measured."}, "notes": ["BoltzTraP2 interpolated the bands from 1212 irreducible k-points. The sums over the Fermi surface are at 300 K, without spin–orbit coupling. The plasma frequency is Drude's, unscreened. All electrons are taken to have one mean free path λ, which isn't calculated. Correlations that make electrons heavier are left out.", "These are the figures of the magnetic order that is given, and can change much with that order.", "The remaining notes are on the crystal's structure and ground state.", "r²SCAN puts the magnetic metals Cr, Fe and Co too low in energy beside many of their compounds, so one that has been made can seem unstable, most of all where that element is among its competing phases.", "r²SCAN can give a metal moments that are too large, or that the real one lacks, and can choose the wrong order."], "caution": "The crystal's structure or ground state is in some doubt; see the notes after the results.", "structure": {"cell": {"a": 7.339, "b": 4.326, "c": 7.877, "beta": 86}, "sites": [["Sc", "4i", 0.3424, 0, 0.7828], ["Co", "4i", -0.0164, 0, 0.3506], ["Co", "4i", 0.3276, 0, 0.1064], ["Ga", "2a", 0, 0, 0], ["Ga", "4i", 0.3141, 0, 0.4135]], "relaxed_in": "r²SCAN", "starting_structure": "a calculated one from the Alexandria database"}, "values": {"plasma_frequency_eV": 2.68, "rms_fermi_velocity_1e5_m_per_s": 3.7, "resistivity_times_mean_free_path_1e-16_ohm_m2": 27.6, "lowest_plasma_frequency_eV": 1.57, "highest_plasma_frequency_eV": 3.28, "resistivity_times_mean_free_path_along_best_axis_1e-16_ohm_m2": 19.3, "resistivity_times_mean_free_path_along_worst_axis_1e-16_ohm_m2": 58.0}, "ground_state": {"method": "r²SCAN", "program": "dft", "energy_above_hull_meV_per_atom": 54, "magnetic_order": "antiferromagnetic"}, "notes_on_the_results": {"notes": ["The plasma frequency is 3.28 eV along b, 2.87 at 10° from [101] and 1.57 at 14° from [10−1], with a root mean square of 2.68. On their own k-mesh, these sums have 0.28 states per eV and atom at the Fermi level.", "The resistivity times λ is 19.3 × 10⁻¹⁶ Ω m² along b, 25.1 at 12° from [101] and 58.0 at 16° from [10−1], with a harmonic mean of 27.6.", "The remaining notes are on the crystal's structure and ground state.", "Against the structure on which the magnetic orders were first compared, the lowest one's relaxation strains the crystal by up to 3.5% and shifts atoms by up to 0.12 Å."]}, "run_times": {"this_property": ["r²SCAN single point with band energies, 7 runs (18 atoms, 384 k-points, spin-polarised): from 72 s (bands at 404 k-points) to 3.4 min (bands at 421 k-points) on 16 vCPUs, summing to 16 min.", "BoltzTraP2, band interpolation and Boltzmann transport, 3 runs (18 atoms, 10 bands): from 3 s (162 irreducible k-points) to 6 s (1,212 irreducible k-points) on 4 vCPUs (AMD EPYC), summing to 13 s.", "Together these used 4.2 vCPU-hours."]}}